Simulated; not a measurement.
{"series": "Decomposition of MI3 in the gas", "what_changes": "the metal M", "about": "These values are gathered from the members' own records, and the series may have further members that aren't given here. A pair of members is compared in the methods that have both. The methods disagree on it if two put it in opposite orders, each by more than any stated margin, and it's otherwise too close to tell if one is within that margin. Signs are counted likewise. A percentage is null where the mean size is within the margin. Agreement between methods doesn't show that they're right.", "quantities": [{"quantity": "log10 of the forward rate per second of the first step of decomposition, or of a ceiling on it, at 300 °C", "methods_and_checks": ["Single points in Gaussian bases in the DFT code, on PBE0-D3(BJ) structures, for the single steps that a search with the learned potential OrbMol-v2 found likeliest. Saddles have transition-state theory's rates, and bonds that break without one a ceiling, from rejoining at every collision. The rates are for 10 Pa of the vapour in 100 Pa of N2, and are forward ones alone, so less is lost where the products rejoin. Surfaces, chains and routes of several steps aren't counted, and can be far faster. Against 5 measured rates of silanes' and aluminium alkyls' eliminations at high pressure, the rates were off by a mean factor of 18.1 in ωB97M-V, 19.8 in PBE0-D3(BJ) and 86.0 in r²SCAN-D4. As free-energy barriers, in ωB97M-V, 8 differences between them of over 0.2 eV (0.68 on average) were 29% off, and 100% had the right sign. So ωB97M-V missed our pass mark (tenfold, with differences under 50% off and 85% right in sign). No transition metal's rate was checked, nor the slowing at low pressure."], "members": [{"member": "AlI3", "note": "In ωB97M-V at 300 °C the fastest is AlI3 → AlI2 + I, which has only a ceiling. Each channel is weighted by the share of the formula units that are in its reactant. Its own record has doubts.", "ωB97M-V": -15.3, "PBE0-D3(BJ)": -15.2, "r²SCAN-D4": -14.8, "ωB97M(2)": -16.1, "CCSD(T)": -16.1}, {"member": "TiI3", "note": "In ωB97M-V at 300 °C the fastest is TiI3 → TiI2 + I, which has only a ceiling. It's for single molecules, with no oligomer counted. Its own record has doubts.", "ωB97M-V": -9.6, "PBE0-D3(BJ)": -12.0, "r²SCAN-D4": -13.7, "ωB97M(2)": -12.5, "CCSD(T)": -12.8}, {"member": "ZrI3", "note": "In ωB97M-V at 300 °C the fastest is ZrI3 → ZrI2 + I, which has only a ceiling. It's for single molecules, with no oligomer counted. Its own record has doubts.", "ωB97M-V": -17.7, "PBE0-D3(BJ)": -18.7, "r²SCAN-D4": -18.8, "ωB97M(2)": -19.1, "CCSD(T)": -19.3}, {"member": "NbI3", "note": "In ωB97M-V at 300 °C the fastest is NbI3 → NbI2 + I, which has only a ceiling. It's for single molecules, with no oligomer counted.", "ωB97M-V": -11.3, "PBE0-D3(BJ)": -12.5, "r²SCAN-D4": -12.9, "ωB97M(2)": -12.6, "CCSD(T)": -12.5}, {"member": "MoI3", "note": "In ωB97M-V at 300 °C the fastest is MoI3 → MoI2 + I, which has only a ceiling. It's for single molecules, with no oligomer counted.", "ωB97M-V": -8.0, "PBE0-D3(BJ)": -9.8, "r²SCAN-D4": -10.2, "ωB97M(2)": -10.3, "CCSD(T)": -9.9}, {"member": "RuI3", "note": "In ωB97M-V at 300 °C the fastest is RuI3 → RuI2 + I, which has only a ceiling. It's for single molecules, with no oligomer counted. Its own record has doubts.", "ωB97M-V": -0.2, "PBE0-D3(BJ)": -2.7, "r²SCAN-D4": -4.9, "ωB97M(2)": -3.3, "CCSD(T)": -2.6}, {"member": "RhI3", "note": "In ωB97M-V at 300 °C the fastest is RhI3 → RhI2 + I, which has only a ceiling. It's for single molecules, with no oligomer counted. Its own record has doubts.", "ωB97M-V": -1.2, "PBE0-D3(BJ)": -2.5, "r²SCAN-D4": -3.7, "ωB97M(2)": -5.2, "CCSD(T)": -4.5}, {"member": "HfI3", "note": "In ωB97M-V at 300 °C the fastest is HfI3 → HfI2 + I, which has only a ceiling. It's for single molecules, with no oligomer counted. Its own record has doubts.", "ωB97M-V": -16.3, "PBE0-D3(BJ)": -18.8, "r²SCAN-D4": -19.5, "ωB97M(2)": -18.6, "CCSD(T)": -17.7}, {"member": "TaI3", "note": "In ωB97M-V at 300 °C the fastest is TaI3 → TaI2 + I, which has only a ceiling. It's for single molecules, with no oligomer counted. Its own record has doubts.", "ωB97M-V": -14.5, "PBE0-D3(BJ)": -15.3, "r²SCAN-D4": -15.6, "ωB97M(2)": -15.6, "CCSD(T)": -15.3}, {"member": "WI3", "note": "In ωB97M-V at 300 °C the fastest is WI3 → WI2 + I, which has only a ceiling. It's for single molecules, with no oligomer counted.", "ωB97M-V": -12.0, "PBE0-D3(BJ)": -13.3, "r²SCAN-D4": -13.5, "ωB97M(2)": -13.8, "CCSD(T)": -13.3}, {"member": "IrI3", "note": "In ωB97M-V at 300 °C the fastest is IrI3 → IrI2 + I, which has only a ceiling. It's for single molecules, with no oligomer counted. Its own record has doubts.", "ωB97M-V": -0.3, "PBE0-D3(BJ)": -3.2, "r²SCAN-D4": -4.0, "ωB97M(2)": -3.8, "CCSD(T)": -2.7}], "agreement": {"margin": 0.5, "all methods": {"on_each_member's_sign": {"agree": 9, "disagree": 0, "too_close_to_tell": 2}, "on_each_pair's_order": {"agree": 48, "disagree": 5, "too_close_to_tell": 2}}, "PBE0-D3(BJ) against ωB97M-V": {"on_each_member's_sign": {"agree": 9, "disagree": 0, "too_close_to_tell": 2}, "on_each_pair's_order": {"agree": 49, "disagree": 1, "too_close_to_tell": 5}, "mean_difference": -1.6, "mean_absolute_difference_as_percent_of_the_mean_size": 16.7, "mean_absolute_difference_in_changes_between_members_as_percent_of_their_mean_size": 14.0}, "r²SCAN-D4 against ωB97M-V": {"on_each_member's_sign": {"agree": 9, "disagree": 0, "too_close_to_tell": 2}, "on_each_pair's_order": {"agree": 48, "disagree": 4, "too_close_to_tell": 3}, "mean_difference": -2.29, "mean_absolute_difference_as_percent_of_the_mean_size": 24.6, "mean_absolute_difference_in_changes_between_members_as_percent_of_their_mean_size": 23.9}, "ωB97M(2) against ωB97M-V": {"on_each_member's_sign": {"agree": 9, "disagree": 0, "too_close_to_tell": 2}, "on_each_pair's_order": {"agree": 51, "disagree": 0, "too_close_to_tell": 4}, "mean_difference": -2.23, "mean_absolute_difference_as_percent_of_the_mean_size": 23.0, "mean_absolute_difference_in_changes_between_members_as_percent_of_their_mean_size": 16.5}, "CCSD(T) against ωB97M-V": {"on_each_member's_sign": {"agree": 9, "disagree": 0, "too_close_to_tell": 2}, "on_each_pair's_order": {"agree": 52, "disagree": 0, "too_close_to_tell": 3}, "mean_difference": -1.85, "mean_absolute_difference_as_percent_of_the_mean_size": 19.1, "mean_absolute_difference_in_changes_between_members_as_percent_of_their_mean_size": 13.6}}}]}